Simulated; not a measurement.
{"formula": "Er5Mo2O12", "space_group": "C2", "property": "magnetic ground state among collinear orders", "method": {"name": "r²SCAN+U (U = 2.7 eV on Mo)", "program": "our DFT code", "known_error": "On oxides and halides with a U in our tests, it told rightly whether a magnet has a net moment or is an antiferromagnet in 158 of 184, missed measured ordered moments by 0.3 μB on average, and gave an order to 10 of 11 that really have none. Its competing phases and elements may have used any of our builds. Put on one zero, their energies agreed within 0.13 meV per atom in nine of ten, but about one magnetic run in fifty ended in another state."}, "notes": ["The moments are spins alone, and a site's is that within a sphere whose radius is about 0.4 of its atom's shortest bond. That holds only a third to three quarters of a 4d or 5d ion's spin.", "A label such as Mo1 counts that element's sites, in the structure's order.", "Er is calculated as trivalent, with its 4f electrons held in the core, so their moment and levels are left out. Its PAW file is pslibrary's, regenerated with an added f projector that was set by agreement with VASP.", "The gap in r²SCAN+U may be too narrow, but a U on Mo or W can also open a gap in a crystal that is really a metal.", "A U can give moments to a compound with one d electron that really has none, as it does the metal SrVO₃, and VO₂, whose ions really pair.", "With a U, an order of the d orbitals can distort a crystal far more than it really does."], "caution": "Some of these results are doubtful; see the notes after them.", "structure": {"cell": {"a": 12.12, "b": 5.702, "c": 7.407, "beta": 107.99}, "sites": [["Er", "2a", 0, 0, 0], ["Er", "4c", 0.1862, 0.4955, 0.3214], ["Er", "4c", 0.1958, 0.4996, 0.8615], ["Mo", "2b", 0, 0.2054, 0.5], ["Mo", "2b", 0, 0.7613, 0.5], ["O", "4c", 0.0003, 0.4869, 0.6861], ["O", "4c", 0.0014, 0.9852, 0.2955], ["O", "4c", 0.1531, 0.2496, 0.0718], ["O", "4c", 0.1559, 0.7452, 0.0761], ["O", "4c", 0.1607, 0.2504, 0.5838], ["O", "4c", 0.1701, 0.7328, 0.5855]], "relaxed_in": "r²SCAN+U (U = 2.7 eV on Mo)", "starting_structure": "a calculated one from the Materials Project"}, "values": {"magnetic_order_without_4f_moments": "antiferromagnetic", "kind_of_order_is_decided_in_this_method": true, "net_moment_without_4f_moments_μB_per_formula_unit": 0.0, "site_moments_without_4f_moments_μB": {"Mo1": [0.17, -0.17], "Mo2": [0.68, -0.68]}, "list_of_orders": [{"order": "the ground state's order (spins opposed in all of the Mo2–Mo2 pairs at 5.70 Å, half at 6.70 Å and none at 7.41 Å)", "energy_meV_per_magnetic_atom": -2.2}, {"order": "spins opposed in all of the Mo2–Mo2 pairs at 5.70 Å, half at 6.70 Å and all at 7.41 Å", "energy_meV_per_magnetic_atom": -2.0}, {"order": "spins opposed in none of the Mo2–Mo2 pairs at 5.70 Å, all at 6.70 Å and none at 7.41 Å", "energy_meV_per_magnetic_atom": -0.4}, {"order": "spins opposed in none of the Mo2–Mo2 pairs at 5.70 Å, all at 6.70 Å and all at 7.41 Å", "energy_meV_per_magnetic_atom": -0.2}, {"order": "parallel spins", "energy_meV_per_magnetic_atom": 0}]}, "ground_state": {"method": "r²SCAN+U", "program": "our DFT code", "energy_above_hull_meV_per_atom": 0}, "notes_on_the_results": {"notes": ["By their coarse meshes of k-points, the list's energies can be several meV off.", "The crystal's relaxation began in space group C2/m with 19 atoms in the primitive cell, and didn't keep that symmetry.", "Spins are opposed in all of the Mo2–Mo2 pairs at 5.70 Å and in half at 6.70 Å. The spins form alternating (110) layers, 5.1 Å apart.", "This is the lowest state found from seven collinear starts. The list's distances and energies, per magnetic atom, are from rougher runs with fewer k-points, on the structure relaxed from parallel spins. With the full k-points, and relaxed only where that promised a gain, this state lies 2.2 meV per magnetic atom below parallel spins. Relaxing this order promised next to no gain, so its structure is the one to which the parallel start relaxed. The list leaves out further states, from +0.1 up. The atoms that count as magnetic here are half of the Mo.", "The electrons with a U may settle in several states, and this is the lowest that a search found in this cell. The orbitals with a U have less symmetry than the starting structure, and the atoms were free to follow. A run that starts from free atoms' orbitals, with high parallel spins, ends instead in another insulating state. That lies 12 meV per atom above the lowest state that a search of the orbitals finds, with both on a starting guess that a learned potential had relaxed and DFT hadn't."]}}